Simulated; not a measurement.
{"series": "Ir(CH3C(O)CHC(CH2)O)* → Ir* + CH3C(O)CHC(CH2)O*, on the clean faces of conductors", "what_changes": "the face", "about": "These values are gathered from the members' own records, and the series may have further members that aren't given here. A pair of members is compared in the methods that have both. The methods disagree on it if two put it in opposite orders, each by more than any stated margin, and it's otherwise too close to tell if one is within that margin. Signs are counted likewise. A percentage is null where the mean size is within the margin. Agreement between methods doesn't show that they're right.", "quantities": [{"quantity": "the reaction's energy, in eV", "methods_and_checks": ["Plane-wave PAW DFT. rev-vdW-DF2 made the structures and vibrations, from starts that learned potentials proposed, and r²SCAN+rVV10, optB88-vdW and RPBE are single points on those structures. optB88-vdW is close kin to rev-vdW-DF2, so their agreement shows little, and RPBE has no dispersion, so it binds large fragments too weakly. A star marks what is adsorbed. Each fragment is alone in its cell on a clean face, where a film that grows is crowded and rough. Energies are electronic, with no zero-point energy unless they say so. Against 9 binding energies of H, O and small molecules on Ru, Rh and Ir, derived from measurements, the mean absolute error was 0.33 eV (29% of the mean size) in rev-vdW-DF2, 0.49 (43%) in r²SCAN+rVV10, 0.33 (29%) in optB88-vdW and 0.29 (25%) in RPBE. In rev-vdW-DF2, all of them were too strong. RPBE's error is mostly that of NH₃ and two alkanes, which it binds too weakly or not at all. In rev-vdW-DF2, 7 differences between them of over 0.2 eV (0.61 on average) were 25% off, and 100% had the right sign. So rev-vdW-DF2 missed our pass mark (0.2 eV and 25%, with differences under 50% off and 85% right in sign). Trends between faces are barely tested. No measured case had a halogen, a precursor or a large ligand, or was on Mo or a compound. In all 26 whole reactions that were checked against tabulated enthalpies (of metal halides, carbonyls and RuO₄), all four methods put the way from the gaseous precursor to the film too far uphill, by a mean 1.6 to 1.9 eV a molecule (47% to 57% of the mean size). Their spread doesn't show this error, and how it's shared among the steps is unknown."], "members": [{"member": "Ir(100)", "rev-vdW-DF2": 0.03, "r²SCAN+rVV10": 0.0, "optB88-vdW": 0.08, "RPBE": 0.24}, {"member": "IrAl(110)", "rev-vdW-DF2": 0.1, "r²SCAN+rVV10": 0.12, "optB88-vdW": 0.04, "RPBE": -0.06}, {"member": "IrSi(011)", "rev-vdW-DF2": -0.16, "r²SCAN+rVV10": -0.19, "optB88-vdW": -0.05, "RPBE": 0.21}], "agreement": {"margin": 0.05, "all methods but RPBE": {"on_each_member's_sign": {"agree": 0, "disagree": 0, "too_close_to_tell": 3}, "on_each_pair's_order": {"agree": 2, "disagree": 0, "too_close_to_tell": 1}}, "all methods": {"on_each_member's_sign": {"agree": 0, "disagree": 2, "too_close_to_tell": 1}, "on_each_pair's_order": {"agree": 0, "disagree": 2, "too_close_to_tell": 1}}, "r²SCAN+rVV10 against rev-vdW-DF2": {"on_each_member's_sign": {"agree": 2, "disagree": 0, "too_close_to_tell": 1}, "on_each_pair's_order": {"agree": 3, "disagree": 0}, "mean_difference": -0.0133, "mean_absolute_difference_as_percent_of_the_mean_size": 27.6, "mean_absolute_difference_in_changes_between_members_as_percent_of_their_mean_size": 19.2}, "optB88-vdW against rev-vdW-DF2": {"on_each_member's_sign": {"agree": 0, "disagree": 0, "too_close_to_tell": 3}, "on_each_pair's_order": {"agree": 2, "disagree": 0, "too_close_to_tell": 1}, "mean_difference": 0.0333, "mean_absolute_difference_as_percent_of_the_mean_size": 75.9, "mean_absolute_difference_in_changes_between_members_as_percent_of_their_mean_size": 65.4}, "RPBE against rev-vdW-DF2": {"on_each_member's_sign": {"agree": 0, "disagree": 2, "too_close_to_tell": 1}, "on_each_pair's_order": {"agree": 0, "disagree": 2, "too_close_to_tell": 1}, "mean_difference": 0.14, "mean_absolute_difference_as_percent_of_the_mean_size": 255.2, "mean_absolute_difference_in_changes_between_members_as_percent_of_their_mean_size": 203.8}}}, {"quantity": "the barrier, as the rise from the reactants to the highest of them, the top and the products, in eV", "methods_and_checks": ["Plane-wave PAW DFT. rev-vdW-DF2 made the structures and vibrations, from starts that learned potentials proposed, and r²SCAN+rVV10, optB88-vdW and RPBE are single points on those structures. optB88-vdW is close kin to rev-vdW-DF2, so their agreement shows little, and RPBE has no dispersion, so it binds large fragments too weakly. A star marks what is adsorbed. Each fragment is alone in its cell on a clean face, where a film that grows is crowded and rough. Energies are electronic, with no zero-point energy unless they say so. Against 15 barriers of small molecules on Ru, Rh, Ir and NiAl, derived from measurements (three are those of functionals that match molecular beams, one of them RPBE), the mean absolute error was 0.41 eV (46% of the mean size) in rev-vdW-DF2, 0.50 (55%) in r²SCAN+rVV10, 0.35 (39%) in optB88-vdW and 0.16 (18%) in RPBE. On average rev-vdW-DF2 put the 7 from the gas 0.56 eV (77%) too low, the 5 splittings on the surface 0.29 eV (31%) too low and the 3 recombinations 0.28 eV (22%) too high. In rev-vdW-DF2, 29 differences between them of over 0.2 eV (0.87 on average) were 58% off, and 86% had the right sign. So rev-vdW-DF2 missed our pass mark (0.2 eV and 25%, with differences under 50% off and 85% right in sign). RPBE met it. Trends between faces are barely tested. No measured case had a halogen, a precursor or a large ligand, or was on Mo or a silicide. In all 26 whole reactions that were checked against tabulated enthalpies (of metal halides, carbonyls and RuO₄), all four methods put the way from the gaseous precursor to the film too far uphill, by a mean 1.6 to 1.9 eV a molecule (47% to 57% of the mean size). Their spread doesn't show this error, and how it's shared among the steps is unknown."], "members": [{"member": "Ir(100)", "rev-vdW-DF2": 0.71, "r²SCAN+rVV10": 0.73, "optB88-vdW": 0.69, "RPBE": 0.73}, {"member": "IrAl(110)", "note": "The saddle's mode hardly changes the reacting Ir–O distance, so it's mainly another motion, such as a turn, a slide or an approach to the slab. ", "rev-vdW-DF2": 1.25, "r²SCAN+rVV10": 1.36, "optB88-vdW": 1.26, "RPBE": 0.99}, {"member": "IrSi(011)", "note": "The top moves an atom of the slab by 1.14 Å, so it doesn't simply lie on the face as that was cut. ", "rev-vdW-DF2": 1.05, "r²SCAN+rVV10": 1.36, "optB88-vdW": 0.88, "RPBE": 0.85}], "agreement": {"margin": 0.05, "all methods but RPBE": {"on_each_member's_sign": {"agree": 3, "disagree": 0}, "on_each_pair's_order": {"agree": 2, "disagree": 0, "too_close_to_tell": 1}}, "all methods": {"on_each_member's_sign": {"agree": 3, "disagree": 0}, "on_each_pair's_order": {"agree": 2, "disagree": 0, "too_close_to_tell": 1}}, "r²SCAN+rVV10 against rev-vdW-DF2": {"on_each_member's_sign": {"agree": 3, "disagree": 0}, "on_each_pair's_order": {"agree": 2, "disagree": 0, "too_close_to_tell": 1}, "mean_difference": 0.147, "mean_absolute_difference_as_percent_of_the_mean_size": 14.6, "mean_absolute_difference_in_changes_between_members_as_percent_of_their_mean_size": 53.7}, "optB88-vdW against rev-vdW-DF2": {"on_each_member's_sign": {"agree": 3, "disagree": 0}, "on_each_pair's_order": {"agree": 3, "disagree": 0}, "mean_difference": -0.06, "mean_absolute_difference_as_percent_of_the_mean_size": 6.6, "mean_absolute_difference_in_changes_between_members_as_percent_of_their_mean_size": 33.3}, "RPBE against rev-vdW-DF2": {"on_each_member's_sign": {"agree": 3, "disagree": 0}, "on_each_pair's_order": {"agree": 3, "disagree": 0}, "mean_difference": -0.147, "mean_absolute_difference_as_percent_of_the_mean_size": 15.9, "mean_absolute_difference_in_changes_between_members_as_percent_of_their_mean_size": 51.9}}}]}